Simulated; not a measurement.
{"formula": "ScInAl", "space_group": "P-6m2", "property": "plasma frequency and Fermi velocity", "method": {"name": "r²SCAN", "program": "The DFT code and BoltzTraP2 26.3.1", "known_error": "In our tests on 28 metals, its plasma frequencies missed the measured ones by 13% in the median and were mostly too high, most of all in the magnets Fe and FeSn, at 1.7 and 2.6 times the measured."}, "notes": ["BoltzTraP2 interpolated the bands from 264 irreducible k-points. The sums over the Fermi surface are at 300 K, without spin–orbit coupling. The plasma frequency is Drude's, unscreened. All electrons are taken to have one mean free path λ, which isn't calculated. Correlations that make electrons heavier are left out."], "structure": {"cell": {"a": 4.645, "c": 3.266}, "sites": [["Sc", "1a", 0, 0, 0], ["In", "1d", "1/3", "2/3", 0.5], ["Al", "1f", "2/3", "1/3", 0.5]], "relaxed_in": "r²SCAN", "starting_structure": "a calculated one from the Alexandria database"}, "values": {"plasma_frequency_eV": 4.34, "rms_fermi_velocity_1e5_m_per_s": 6.22, "resistivity_times_mean_free_path_1e-16_ohm_m2": 17.5, "lowest_plasma_frequency_eV": 3.56, "highest_plasma_frequency_eV": 5.57, "resistivity_times_mean_free_path_along_best_axis_1e-16_ohm_m2": 11.4, "resistivity_times_mean_free_path_along_worst_axis_1e-16_ohm_m2": 23.9}, "ground_state": {"method": "r²SCAN", "program": "dft", "energy_above_hull_meV_per_atom": 86, "magnetic_order": "none"}, "notes_on_the_results": {"notes": ["The plasma frequency is 3.56 eV in the ab plane and 5.57 along c, with a root mean square of 4.34. On their own k-mesh, these sums have 0.38 states per eV and atom at the Fermi level.", "The resistivity times λ is 23.9 × 10⁻¹⁶ Ω m² in the ab plane and 11.4 along c, with a harmonic mean of 17.5."]}, "run_times": {"this_property": ["r²SCAN single point with band energies, 3 runs (3 atoms, 972 k-points): from 10 s (bands at 112 k-points) to 19 s (bands at 264 k-points) on 4 vCPUs (Intel Xeon), summing to 44 s.", "BoltzTraP2, band interpolation and Boltzmann transport, 2 runs (3 atoms, 5 bands): 10 s (264 irreducible k-points) and 11 s (112 irreducible k-points) on 4 vCPUs (AMD EPYC).", "Together these used 4.3 vCPU-minutes."]}}